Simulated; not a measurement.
{"formula": "ZrMo5", "space_group": "C2/m", "property": "Bader charges", "method": {"name": "r²SCAN, with Bader's analysis of the density", "program": "our DFT code", "known_error": "In our tests on over 100 crystals, our DFT code's and VASP's mean charges of an element differed by 0.01 e in the median, and by about 0.3 e at most, in perchlorates, where our DFT code's match a calculation with all the electrons."}, "notes": ["Sites are numbered by element in the order of the structure's list, and are given only where an element's atoms differ by 0.05 e or more.", "A Bader charge is not an oxidation state: in a salt it's usually smaller, and in an alloy it also counts how the atoms share the space.", "Our own script averages the atoms' charges, and gives any maximum of the density on a bond between two like atoms of a non-metal or metalloid to those atoms.", "Electrons between the atoms, as in an electride, count as an atom's unless the density has a maximum there."], "structure": {"cell": {"a": 10.174, "b": 3.195, "c": 6.418, "beta": 108.62}, "sites": [["Zr", "2a", 0, 0, 0], ["Mo", "2c", 0, 0, 0.5], ["Mo", "4i", 0.3273, 0, 0.6572], ["Mo", "4i", 0.33, 0, 0.1726]], "relaxed_in": "r²SCAN", "starting_structure": "a calculated one from the Alexandria database"}, "values": {"mean_charges_e": {"Zr": 1.14, "Mo": -0.23}, "charges_of_unlike_sites_e": {"Mo1": -0.11, "Mo2": -0.21, "Mo3": -0.31}, "mean_basin_volumes_Å3": {"Zr": 13.6, "Mo": 17.1}}, "ground_state": {"method": "r²SCAN", "program": "our DFT code", "energy_above_hull_meV_per_atom": 53, "magnetic_order": "none"}, "run_times": {"this_property": ["Our DFT code, r²SCAN single point with Bader charges (6 atoms, 972 k-points): 42 s on 4 vCPUs (AMD EPYC)."]}}